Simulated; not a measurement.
{"formula": "MgMnSc4S8", "space_group": "R3m", "property": "effective masses", "method": {"name": "r²SCAN without spin–orbit coupling or phonons, as the bare bands' conductivity masses, averaged over each edge's carriers at 300 K", "program": "The DFT code and BoltzTraP2 26.3.1", "known_error": "We have no test on magnets or on bands as narrow as its holes', whose masses depend strongly on the functional, and whose real carriers often hop as small polarons."}, "notes": ["A carrier's mass is the harmonic mean over directions.", "The distance to the next band is the least at one k-point, among the states within 0.1 eV of the edge.", "The moments are held in their order, which a real crystal may have lost at 300 K. Another order, even of nearly the same energy, can halve or double a heavy mass.", "The remaining notes are on the crystal's structure and ground state.", "r²SCAN can choose the wrong magnetic order, or give one to a crystal that really has none."], "caution": "Some of these results are doubtful; see the notes after them.", "structure": {"cell": {"a": 7.564, "c": 18.379}, "sites": [["Mg", "3a", 0, 0, 0], ["Mn", "3a", 0, 0, 0.3745], ["Sc", "3a", 0, 0, 0.7572], ["Sc", "9b", 0.1634, 0.8366, 0.2125], ["S", "3a", 0, 0, 0.1345], ["S", "3a", 0, 0, 0.6219], ["S", "9b", 0.1552, 0.8448, 0.4637], ["S", "9b", 0.1767, 0.8233, 0.9579]], "relaxed_in": "r²SCAN", "starting_structure": "a calculated one from the Alexandria database"}, "values": {"electron_mass_mₑ": 0.92, "electron_masses_by_direction_mₑ": {"in the ab plane": 0.85, "along c": 1.1}, "electron_density_of_states_mass_mₑ": 1.6, "effective_density_of_conduction_states_at_300_K_per_cm3": 4.9e+19, "distance_to_the_next_conduction_band_of_its_spin_eV": 0.0, "hole_mass_mₑ": 14, "hole_masses_by_direction_mₑ": {"in the ab plane": 11, "along c": 37}, "hole_density_of_states_mass_mₑ": 12, "effective_density_of_valence_states_at_300_K_per_cm3": 1.1e+21, "distance_to_the_next_valence_band_of_its_spin_eV": 0.0}, "ground_state": {"method": "r²SCAN", "program": "dft", "energy_above_hull_meV_per_atom": 72, "magnetic_order": "antiferromagnetic"}, "notes_on_the_results": {"notes": ["Two bands of one spin meet at the conduction bottom, to within 5 meV.", "The gap of these bands, 1.39 eV, is well under HSE06's, 2.39, so their edges may be other states than the real ones, or have other shapes.", "The magnetic cell is twice as large as the crystal's primitive cell. That folds the bands, so the next band can be the same one, brought from another wavevector.", "The remaining notes are on the crystal's structure and ground state.", "Without a U, the gap in r²SCAN of a compound with moments on an open d shell can be several times too narrow."]}, "run_times": {"this_property": ["r²SCAN single point with band energies, 2 runs (28 atoms, 64 k-points, spin-polarised): 28 s (bands at 16 k-points) and 2.4 min (bands at 113 k-points) on 16 vCPUs (AMD EPYC).", "r²SCAN single point with band energies, 4 runs (28 atoms, 64 k-points, spin-polarised): from 49 s (bands at 37 k-points) to 5.5 min (bands at 320 k-points) on 16 vCPUs (AMD EPYC), summing to 14 min.", "BoltzTraP2, band interpolation and Boltzmann transport (28 atoms, 16 bands, 293 irreducible k-points): 7 s on 4 vCPUs (AMD EPYC).", "Together these used 4.5 vCPU-hours."]}}